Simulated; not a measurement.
{"formula": "PdV2Se6", "space_group": "C2/m", "property": "band gap", "method": {"name": "HSE06, without phonons or spin–orbit coupling", "program": "dft", "known_error": "In our tests HSE06 closed several narrow gaps, of up to 0.3 eV, and an optical one of 0.75 eV. A zero can also be false where the real crystal has a lower symmetry."}, "notes": ["The calculation keeps the crystal's symmetry, so it could miss a gap that needs orbitals or charges to order, or atoms to pair."], "values": {"band_gap_eV": 0.0}, "structure": {"cell": {"a": 12.412, "b": 3.212, "c": 10.173, "beta": 115.81}, "sites": [["Pd", "2a", 0, 0, 0], ["V", "4i", 0.3235, 0, 0.7085], ["Se", "4i", 0.0094, 0, 0.2457], ["Se", "4i", 0.218, 0, 0.132], ["Se", "4i", 0.3345, 0, 0.4569]], "relaxed_in": "r²SCAN+rVV10", "starting_structure": "a calculated one, made by putting other elements into a structure from the Materials Project or the Crystallography Open Database and relaxing it with the learned potential PET-OMat"}, "ground_state": {"method": "r²SCAN+rVV10", "program": "dft", "energy_above_hull_meV_per_atom": 51, "band_gap_eV": 0.0, "magnetic_order": "none"}, "notes_on_the_results": {"notes": ["The valence and conduction bands overlap, by at least 0.16 eV."]}, "run_times": {"this_property": ["HSE06 single point with band energies (9 atoms, 108 k-points, bands at 11 k-points): 3.2 min on 16 vCPUs (AMD EPYC).", "HSE06 single point (9 atoms, 108 k-points): 58 s on 16 vCPUs (AMD EPYC).", "Together these used 67 vCPU-minutes."]}}